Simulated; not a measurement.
{"material": "amorphous Si₃₃Te₄₉Se₁₈", "nominal_atomic_percent": {"Se": 18.0, "Si": 33.0, "Te": 49.0}, "how_its_cells_were_made": "A learned potential (a NEP) cooled 6 melts of about 100 atoms (starting temperature 1200 K) at 0.7 K/ps, under 0.3 GPa, and another, PET-MAD, annealed them. VASP, in r²SCAN+rVV10 without spin, then relaxed each glass's atoms and volume at 0 K. The melts were cooled under a load, which was chosen to bring six trial glasses near their measured densities. So fast a quench leaves more disorder than a real glass has, and the composition may really crystallise or unmix.", "cell": "Number 2 of 6. One cell's values scatter about the glass's.", "atoms_in_the_cell": {"Se": 18, "Si": 33, "Te": 49}, "structure": {"method": "A learned potential's quench, last relaxed in r²SCAN+rVV10 by our DFT code.", "cubic_cell_side_angstrom": 15.228, "positions_angstrom": {"Se": [[5.09, 11.81, 3.57], [3.28, 4.4, 13.22], [14.06, 5.19, 8.8], [4.92, 13.25, 0.14], [5.77, 6.06, 0.16], [14.54, 2.16, 7.41], [13.06, 7.59, 11.01], [14.95, 4.87, 13.83], [11.11, 7.38, 7.67], [3.89, 1.04, 6.75], [1.23, 2.39, 11.21], [10.99, 10.5, 11.61], [14.31, 8.81, 7.55], [3.81, 9.92, 13.92], [5.12, 7.38, 12.26], [4.41, 8.48, 8.6], [14.4, 13.7, 7.55], [12.15, 2.75, 13.69]], "Si": [[1.27, 3.29, 13.32], [12.66, 13.02, 6.23], [7.83, 3.26, 1.11], [13.16, 0.39, 7.82], [13.14, 9.8, 11.58], [3.67, 15.02, 4.86], [13.11, 7.25, 8.74], [10.97, 12.75, 12.18], [10.19, 12.82, 0.58], [2.6, 9.96, 11.98], [14.65, 2.01, 1.25], [3.93, 7.09, 10.35], [5.58, 12.61, 7.29], [6.25, 0.89, 6.92], [2.8, 11.57, 3.82], [12.24, 9.03, 6.58], [0.62, 11.02, 12.48], [2.97, 6.2, 3.67], [2.43, 3.02, 3.32], [12.88, 3.81, 7.34], [11.66, 14.61, 0.11], [7.8, 5.11, 14.83], [3.83, 11.41, 10.52], [6.47, 6.25, 2.33], [10.68, 1.46, 14.9], [3.31, 3.39, 11.18], [3.29, 11.87, 15.03], [7.4, 7.19, 12.0], [9.16, 6.94, 0.11], [5.4, 13.5, 5.08], [6.41, 9.46, 9.16], [11.54, 10.86, 3.46], [13.55, 3.7, 0.01]], "Te": [[8.06, 4.78, 12.35], [2.11, 9.7, 5.42], [10.49, 14.18, 10.13], [0.97, 7.73, 3.87], [15.22, 2.48, 3.67], [2.96, 13.75, 11.34], [3.22, 4.31, 5.34], [5.21, 1.82, 10.8], [4.86, 0.09, 12.96], [11.42, 10.66, 0.97], [6.73, 14.33, 8.71], [9.42, 3.86, 5.89], [6.96, 10.51, 6.94], [14.31, 9.62, 13.84], [6.28, 11.18, 11.01], [4.97, 7.75, 3.66], [3.2, 12.13, 8.15], [8.29, 8.75, 13.79], [12.64, 5.48, 1.54], [8.73, 1.44, 13.29], [6.65, 3.89, 3.24], [6.99, 3.16, 7.5], [8.23, 12.86, 2.09], [1.42, 13.14, 13.69], [1.77, 10.93, 1.61], [1.69, 13.5, 5.02], [2.55, 4.84, 1.59], [12.58, 0.74, 10.25], [9.56, 12.11, 4.47], [1.43, 1.47, 15.05], [3.74, 4.89, 9.2], [11.95, 8.46, 4.16], [8.69, 7.47, 2.51], [11.27, 15.13, 6.24], [10.0, 2.31, 1.95], [6.81, 1.15, 15.22], [13.33, 15.17, 1.93], [10.65, 3.01, 8.25], [11.16, 11.23, 7.28], [7.28, 15.17, 4.79], [11.57, 6.92, 14.67], [12.96, 13.68, 13.4], [1.67, 7.76, 11.21], [14.58, 11.52, 10.39], [12.28, 4.58, 5.08], [8.91, 12.74, 13.64], [13.65, 12.09, 4.12], [3.79, 0.99, 2.63], [8.22, 7.82, 9.71]]}}, "density": {"method": "The volume that VASP's r²SCAN+rVV10 gave after the learned potential's quench.", "known_error": "It was about 4% under the measured density in 32 chalcogenide glasses and films.", "g_per_cm3": 4.04}, "thermal_conductivity": {"method": "Calculated by the harmonic theory of Allen and Feldman, in r²SCAN+rVV10 without spin, by our plane-wave PAW DFT code. That relaxed the cell's atoms again at its volume, to 0.003 eV/Å, and found its force constants by perturbation theory, at 300 eV and Γ. They were interpolated to 4×4×4 wavevectors. The long-ranged forces of the Born charges are left out in this cell, where the filled and empty levels at that k-point, which may be a defect's, lie within 0.5 eV, and the levels there are smeared by 0.05 eV. A mode's diffusivity sums its couplings to the others by the heat flux, and we gave that sum's delta function a Gaussian's standard deviation of 0.37 meV, which is four spacings of the lower half of the modes. The modes have Bose–Einstein statistics, and the structure is frozen at every temperature. Anharmonicity, the long free paths of sound waves, any electrons' heat and a film's interfaces are left out.", "known_error": "It usually reads low, and it failed its check on changes. For about 35 chalcogenide glasses and films at room temperature, it gave a median of about 0.75 of the measured value, and 0.6 to 1.15 for eight in ten. Most bulk selenides read about 0.7, as did Ge₂Sb₂Te₅, the best-measured film, while one laboratory's films and two Te-rich glasses mostly read high. It followed the changes among bulk Ge–Ga–Se glasses, but among like tellurides it did worse than assuming none. Other temperatures are unchecked, and many such glasses soften or crystallise below 600 K.", "at_300_k_w_per_m_k": 0.117, "along_x_y_and_z_at_300_k_w_per_m_k": [0.0941, 0.146, 0.112], "by_temperature_w_per_m_k": {"100 K": 0.103, "150 K": 0.109, "200 K": 0.113, "250 K": 0.116, "300 K": 0.117, "400 K": 0.119, "500 K": 0.12, "600 K": 0.12}}, "run_times": ["r²SCAN+rVV10 relaxation, perturbation theory and Allen–Feldman sums in our DFT code (100 atoms): 2,073 s on 16 vCPUs (AMD EPYC)."]}